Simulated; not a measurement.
{"formula": "ZrTiV4", "space_group": "I-4m2", "property": "plasma frequency and Fermi velocity", "method": {"name": "r²SCAN", "program": "The DFT code and BoltzTraP2 26.3.1", "known_error": "In our tests on 28 metals, its plasma frequencies missed the measured ones by 13% in the median and were mostly too high, most of all in the magnets Fe and FeSn, at 1.7 and 2.6 times the measured."}, "notes": ["BoltzTraP2 interpolated the bands from 865 irreducible k-points. The sums over the Fermi surface are at 300 K, without spin–orbit coupling. The plasma frequency is Drude's, unscreened. All electrons are taken to have one mean free path λ, which isn't calculated. Correlations that make electrons heavier are left out.", "These are the figures of the magnetic order that is given, and can change much with that order.", "The remaining notes are on the crystal's structure and ground state.", "r²SCAN can give a metal moments that are too large, or that the real one lacks, and can choose the wrong order."], "caution": "The crystal's structure or ground state is in some doubt; see the notes after the results.", "values": {"plasma_frequency_eV": 2.67, "rms_fermi_velocity_1e5_m_per_s": 1.62, "resistivity_times_mean_free_path_1e-16_ohm_m2": 12.1, "lowest_plasma_frequency_eV": 2.57, "highest_plasma_frequency_eV": 2.71, "resistivity_times_mean_free_path_along_best_axis_1e-16_ohm_m2": 11.6, "resistivity_times_mean_free_path_along_worst_axis_1e-16_ohm_m2": 13.3}, "structure": {"cell": {"a": 5.224, "c": 7.024}, "sites": [["Zr", "2a", 0, 0, 0], ["Ti", "2c", 0, 0.5, 0.25], ["V", "8i", 0.263, 0, 0.3879]], "relaxed_in": "r²SCAN", "starting_structure": "a calculated one from the Alexandria database"}, "ground_state": {"method": "r²SCAN", "program": "dft", "energy_above_hull_meV_per_atom": 97, "magnetic_order": "antiferromagnetic", "kind_of_order_is_decided_in_this_method": false}, "notes_on_the_results": {"notes": ["The plasma frequency is 2.71 eV in the ab plane and 2.57 along c, with a root mean square of 2.67. On their own k-mesh, these sums have 1.66 states per eV and atom at the Fermi level.", "The resistivity times λ is 11.6 × 10⁻¹⁶ Ω m² in the ab plane and 13.3 along c, with a harmonic mean of 12.1.", "The remaining notes are on the crystal's structure and ground state.", "The crystal's relaxation began in space group F-43m with 6 atoms in the primitive cell, and didn't keep that symmetry.", "The magnetic order is undecided, since the lowest states are too close to rank with confidence.", "Against the structure on which the magnetic orders were first compared, the lowest one's relaxation strains the crystal by up to 2.9% and shifts atoms by up to 0.11 Å."]}, "run_times": {"this_property": ["r²SCAN single point with band energies, 5 runs (6 atoms, 10×10×10 k-mesh, spin-polarised): from 16 s (bands at 125 k-points) to 37 s (bands at 865 k-points) on 16 vCPUs (AMD EPYC), summing to 2.5 min.", "BoltzTraP2, band interpolation and Boltzmann transport, 3 runs (6 atoms, 14 bands): from 10 s (125 irreducible k-points) to 13 s (865 irreducible k-points) on 4 vCPUs (AMD EPYC), summing to 35 s.", "Together these used 42 vCPU-minutes."]}}